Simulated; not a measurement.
{"formula": "BaSrRhCu", "space_group": "R3m", "property": "plasma frequency and Fermi velocity", "method": {"name": "r²SCAN+rVV10", "program": "The DFT code and BoltzTraP2 26.3.1", "known_error": "In our tests on 28 metals, its plasma frequencies missed the measured ones by 13% in the median and were mostly too high, most of all in the magnets Fe and FeSn, at 1.7 and 2.6 times the measured."}, "notes": ["BoltzTraP2 interpolated the bands from 438 irreducible k-points. The sums over the Fermi surface are at 300 K, without spin–orbit coupling. The plasma frequency is Drude's, unscreened. All electrons are taken to have one mean free path λ, which isn't calculated. Correlations that make electrons heavier are left out."], "structure": {"cell": {"a": 4.302, "c": 24.22}, "sites": [["Ba", "3a", 0, 0, 0], ["Sr", "3a", 0, 0, 0.1649], ["Rh", "3a", 0, 0, 0.7509], ["Cu", "3a", 0, 0, 0.4198]], "relaxed_in": "r²SCAN+rVV10", "starting_structure": "a calculated one from the Alexandria database"}, "values": {"plasma_frequency_eV": 2.04, "rms_fermi_velocity_1e5_m_per_s": 3.61, "resistivity_times_mean_free_path_1e-16_ohm_m2": 49.1, "lowest_plasma_frequency_eV": 1.83, "highest_plasma_frequency_eV": 2.4, "resistivity_times_mean_free_path_along_best_axis_1e-16_ohm_m2": 40.9, "resistivity_times_mean_free_path_along_worst_axis_1e-16_ohm_m2": 54.5}, "ground_state": {"method": "r²SCAN+rVV10", "program": "dft", "energy_above_hull_meV_per_atom": 0, "magnetic_order": "none"}, "notes_on_the_results": {"notes": ["The plasma frequency is 1.83 eV in the ab plane and 2.40 along c, with a root mean square of 2.04. On their own k-mesh, these sums have 0.39 states per eV and atom at the Fermi level.", "The resistivity times λ is 54.5 × 10⁻¹⁶ Ω m² in the ab plane and 40.9 along c, with a harmonic mean of 49.1."]}, "run_times": {"this_property": ["r²SCAN+rVV10 single point with band energies, 2 runs (4 atoms, 392 k-points): 18 s (bands at 66 k-points) and 27 s (bands at 169 k-points) on 4 vCPUs (AMD EPYC).", "r²SCAN+rVV10 single point with band energies, 3 runs (4 atoms, 392 k-points): from 12 s (bands at 438 k-points) to 17 s (bands at 320 k-points) on 16 vCPUs, summing to 43 s.", "BoltzTraP2, band interpolation and Boltzmann transport, 3 runs (4 atoms, 3 bands): from 3 s (66 irreducible k-points) to 4 s (438 irreducible k-points) on 4 vCPUs (AMD EPYC), summing to 10 s.", "Together these used 15 vCPU-minutes."]}}